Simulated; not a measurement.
{"formula": "La4PdGe3", "space_group": "Pmm2", "property": "relaxed structure and formation energy", "method": {"name": "r²SCAN", "program": "dft", "known_error": "On alloys and other crystals with few anions or none in our tests, it missed measured formation enthalpies by 0.05 eV per atom and volumes by 1.5% on average. Its competing phases and elements may have used any of our builds. Put on one zero, their energies agreed within 0.13 meV per atom in nine of ten, but about one magnetic run in fifty ended in another state."}, "notes": ["A learned potential took the relaxation's first steps, and DFT finished it. No distortion of lower symmetry was looked for, except any that an order of spins or orbitals brings, so the crystal may be unstable against one.", "The hull is built from a list of measured and predicted phases of these elements, in the same method. Most of those were relaxed by a learned potential and then loosely by DFT, which in a few left the potential's cell as it was.", "In our tests the cohesive energies of 22 transition metals missed by 0.4 eV per atom on average, and a compound carries its elements' errors in proportion.", "The states at the Fermi level are averaged over about 0.1 eV.", "A label such as La1 counts that element's sites, in the structure's order.", "The formation energy is relative to double hcp La, fcc Pd (ferromagnetic in r²SCAN, unlike the real metal; the moments lower that metal by about 10 meV per Pd atom) and diamond Ge.", "Our list of phases has no other structure of this formula, so none was compared."], "caution": "Some of these results are doubtful; see the notes after them.", "structure": {"cell": {"a": 4.265, "b": 4.414, "c": 11.474}, "sites": [["La", "1a", 0, 0, 0], ["La", "1b", 0, 0.5, 0.4974], ["La", "1c", 0.5, 0, 0.7177], ["La", "1d", 0.5, 0.5, 0.2272], ["Pd", "1a", 0, 0, 0.2834], ["Ge", "1b", 0, 0.5, 0.7842], ["Ge", "1c", 0.5, 0, 0.4352], ["Ge", "1d", 0.5, 0.5, 0.9341]], "relaxed_in": "r²SCAN", "before_relaxation": {"source": "a calculated one from the Alexandria database", "space_group": "Pmm2", "cell": {"a": 4.273, "b": 4.437, "c": 11.407}, "sites": [["La", "1a", 0, 0, 0], ["La", "1b", 0, 0.5, 0.4954], ["La", "1c", 0.5, 0, 0.7191], ["La", "1d", 0.5, 0.5, 0.2252], ["Pd", "1a", 0, 0, 0.2843], ["Ge", "1b", 0, 0.5, 0.7813], ["Ge", "1c", 0.5, 0, 0.4354], ["Ge", "1d", 0.5, 0.5, 0.9364]]}}, "values": {"formation_energy_eV_per_atom": -0.884, "energy_above_hull_meV_per_atom": 94, "cohesive_energy_eV_per_atom": 4.82, "band_gap_eV": 0.0, "states_at_fermi_level_per_eV_per_atom": 0.67, "unenhanced_sommerfeld_coefficient_mJ_per_K2_per_mol_of_atoms": 1.59, "density_g_per_cm3": 6.76, "volume_Å3_per_atom": 27.0, "magnetic_order": "ferromagnetic", "kind_of_order_is_decided_in_this_method": false, "net_moment_μB_per_formula_unit": 0.8, "dimensions_of_bonding": 3, "is_polar": true, "nearest_neighbours_Å": {"Ge–Ge": 2.74, "Pd–Ge": 2.75, "La–Pd": 3.14, "La–Ge": 3.15}, "neighbours": {"La1": "6 Ge (4 at 3.16 and 2 at 3.32 Å), 1 Pd at 3.25 Å and 6 La (2 at 3.88 and 4 at 4.03 Å)", "La2": "5 Ge (4 at 3.15 and 1 at 3.29 Å), 2 Pd at 3.30 Å and 6 La (2 at 3.76 and 4 at 3.98 Å)", "La3": "7 Ge (4 at 3.16, 1 at 3.24 and 2 at 3.32 Å) and 6 La (2 at 3.88 and 4 at 3.98 Å)", "La4": "4 Pd at 3.14 Å, 3 Ge (2 at 3.25 and 1 at 3.36 Å) and 6 La (2 at 3.76 and 4 at 4.03 Å)", "Pd": "2 Ge at 2.75 Å (102° apart) and 7 La (4 at 3.14, 1 at 3.25 and 2 at 3.30 Å)", "Ge1 and Ge3": "2 Ge at 2.74 Å (102° apart) and 7 La at 3.16 to 3.36 Å", "Ge2": "2 Pd at 2.75 Å (102° apart) and 7 La (4 at 3.15, 1 at 3.24 and 2 at 3.25 Å)"}, "lowest_mixture_of_other_formulas": [{"formula": "La4Ge3", "space_group": "I-43d", "share_of_atoms": 0.656, "formation_energy_eV_per_atom": -0.974, "structure_is_by_analogy": true}, {"formula": "LaPdGe", "space_group": "Pnma", "share_of_atoms": 0.281, "formation_energy_eV_per_atom": -1.019, "structure_is_by_analogy": true}, {"formula": "LaPd", "space_group": "Cmcm", "share_of_atoms": 0.062, "formation_energy_eV_per_atom": -0.844, "structure_is_from": "the Materials Project"}], "energy_above_that_mixture_meV_per_atom": 94}, "notes_on_the_results": {"notes": ["The magnetic order is undecided, since the lowest states are too close to rank with confidence. DFT often gives a metal weak moments that the real one lacks, so this one's may not be real."]}, "run_times": {"relaxation_and_ground_state": ["The learned potential PET-MAD, first guess at the structure, which DFT may not use (8 atoms): 13 s on 4 vCPUs (AMD EPYC).", "r²SCAN single point, 7 runs (8 atoms): from 13 s (168 k-points, light settings) to 53 s (180 k-points, spin-polarised, light settings) on 4 vCPUs (AMD EPYC), summing to 4.2 min.", "r²SCAN single point, 12 runs (spin-polarised): from 40 s (8 atoms, 480 k-points) to 2.7 min (32 atoms, 120 k-points) on 16 vCPUs (AMD EPYC), summing to 15 min.", "r²SCAN relaxation, 2 runs (8 atoms, 196 k-points, 6 steps): 19 s and 42 s (spin-polarised) on 16 vCPUs (AMD EPYC).", "r²SCAN single point with band energies (16 atoms, 192 k-points, bands at 135 k-points, spin-polarised): 3.0 min on 16 vCPUs (AMD EPYC).", "Together these used 5.4 vCPU-hours."]}}